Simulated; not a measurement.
{"formula": "Sc2Cu4Ga3", "space_group": "Cmce", "property": "orbital make-up of the electronic states", "method": {"name": "r²SCAN, with Löwdin's projections of the states", "program": "our DFT code", "known_error": "In our tests on 61 crystals, our DFT code and VASP agreed within 0.05 eV on a centre and 1 point on a share nine times in ten, but another choice of orbitals often changes a share by 10 to 60% of itself, and typically moves a centre by 0.1 eV, or by 0.3 for an early metal's d and 0.7 for a metal's p."}, "notes": ["Our DFT code projects the states on free atoms' orbitals, made orthogonal by Löwdin's method, and our own script averages over energy, so counts and shares are approximate.", "A shell's centre is the mean energy of the middle 80% of its filled states, over all its element's atoms, and its marks are the means around their 10% and 90% points. Its count includes its share of the bonds, so a formally empty shell has one too.", "Energies are from the Fermi level, and states are counted down to −12 eV, or −17 for Sc 3d, Ga 4s and Ga 4p. A shell may have gaps between its marks, so its centre is a mean and needn't be a level. Weight in a distant band can pull a mark far out, and the centre too.", "Densities of states are of both spins, and are converged to about 5%, except beside narrow peaks and in dips. Those at the Fermi level are averaged over about 0.1 eV, so beside a steep edge they take in its tail.", "The rest of the states lies in shells that aren't named, such as most elements' outer s, or in no orbital, as between the atoms. Most metals' empty p shells aren't projected on, so their neighbours' counts and shares take in part of that weight.", "The d shell of Sc is wide enough to take in part of the neighbours' states, so its weight in the filled states and at the Fermi level can be too high."], "structure": {"cell": {"a": 5.255, "b": 14.772, "c": 7.031}, "sites": [["Sc", "8f", 0, 0.0988, 0.3956], ["Cu", "8e", 0.25, 0.4281, 0.25], ["Cu", "8f", 0, 0.168, 0.0096], ["Ga", "4a", 0, 0, 0], ["Ga", "8e", 0.25, 0.2592, 0.25]], "relaxed_in": "r²SCAN", "starting_structure": "a calculated one from the Alexandria database"}, "values": {"filled_shells": {"Sc 3d": {"electrons_per_atom": 1.8, "centre_eV": -1.93, "lower_mark_eV": -5.6, "upper_mark_eV": -0.2}, "Cu 3d": {"electrons_per_atom": 9.7, "centre_eV": -3.56, "lower_mark_eV": -4.4, "upper_mark_eV": -2.6}, "Ga 4s": {"electrons_per_atom": 1.2, "centre_eV": -7.01, "lower_mark_eV": -9.6, "upper_mark_eV": -2.0}, "Ga 4p": {"electrons_per_atom": 2.7, "centre_eV": -3.31, "lower_mark_eV": -7.0, "upper_mark_eV": -0.6}}, "states_at_the_fermi_level_per_eV_per_atom": 0.51, "mean_states_per_eV_per_atom_in_ranges_from_the_fermi_level": {"−1.5 to 0 eV": 0.46, "−0.3 to 0 eV": 0.5, "0 to 0.3 eV": 0.53, "0 to 1.5 eV": 0.51}, "shares_at_the_fermi_level_percent": {"Sc 3d": 45, "Ga 4p": 26, "Cu 3d": 11, "Ga 4s": 3, "the rest": 15}, "states_at_the_fermi_level_per_eV_per_atom_of_its_element": {"Sc 3d": 1.04, "Cu 3d": 0.12, "Ga 4s": 0.043, "Ga 4p": 0.39}}, "ground_state": {"method": "r²SCAN", "program": "our DFT code", "energy_above_hull_meV_per_atom": 67, "magnetic_order": "none"}, "notes_on_the_results": {"notes": ["Within 1.5 eV of the Fermi level the density of states, per eV and atom and averaged over about 0.1 eV, is highest (0.66) at +0.65 eV. Within 1.5 eV of the Fermi level it is lowest (0.27) at the upper end of that range."]}, "run_times": {"this_property": ["Our DFT code, r²SCAN single point with density of states (18 atoms, 245 k-points, 1,690-point k-mesh for the density of states): 3.9 min on 16 vCPUs (Intel Xeon)."]}}